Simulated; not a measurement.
{"formula": "BaAl(BO3)F2", "space_group": "P-62c", "property": "shifts of the vibrations at Γ with pressure", "method": {"name": "harmonic modes at Γ, from force constants by perturbation theory in r²SCAN, in cells with 2% less and more volume, with the shape and atoms relaxed", "program": "The DFT code, with our own scripts for the modes and their slopes", "known_error": "In our tests on 14 insulators without moments, half of 62 measured slopes, all under 10 cm⁻¹ per GPa, were met within 0.4, and nine in ten within 1.1."}, "notes": ["A Grüneisen parameter is −d ln ν/d ln V, and a slope is that times the frequency over the bulk modulus, both at zero pressure and 0 K.", "In our tests, two codes' Grüneisen parameters differed by up to 0.15 for lines above 170 cm⁻¹, and mostly by up to 0.4 for those from 90 to 150, and none under 90 was compared. For a line near 90 cm⁻¹ that pressure softens fast, they were −5.9 and −4.4.", "Polar modes are taken at their transverse frequencies.", "The remaining notes are on the crystal's structure and ground state.", "The gap in r²SCAN is typically 20 to 30% too narrow, by our tests."], "structure": {"cell": {"a": 4.887, "c": 9.373}, "sites": [["Ba", "2a", 0, 0, 0], ["Al", "2c", "1/3", "2/3", 0.25], ["B", "2d", "2/3", "1/3", 0.25], ["O", "6h", 0.3829, 0.0555, 0.25], ["F", "4f", "1/3", "2/3", 0.0538]], "relaxed_in": "r²SCAN", "starting_structure": "a measured one from the Crystallography Open Database"}, "values": {"highest_mode_slope_cm-1_per_GPa": 5.0, "highest_mode_gruneisen_parameter": 0.29, "least_gruneisen_parameter_of_modes_from_50_cm-1": -0.19, "modes": [{"frequency_cm-1": 80, "symmetry": "E″", "allowed_in": "Raman", "gruneisen_parameter": 2.8, "slope_cm-1_per_GPa": 3.0, "kinetic_energy_and_motion": "Ba 96%"}, {"frequency_cm-1": 121, "symmetry": "E′", "allowed_in": "Raman and infrared", "gruneisen_parameter": 2.5, "slope_cm-1_per_GPa": 4.0, "kinetic_energy_and_motion": "O 47%, Al 24%, F 18%; shifts BO₃ groups"}, {"frequency_cm-1": 122, "symmetry": "E′", "allowed_in": "Raman and infrared", "gruneisen_parameter": 3.3, "slope_cm-1_per_GPa": 5.5, "kinetic_energy_and_motion": "Ba 46%, O 21%, F 18%"}, {"frequency_cm-1": 127, "symmetry": "A2″", "allowed_in": "infrared", "gruneisen_parameter": 4.5, "slope_cm-1_per_GPa": 7.6, "kinetic_energy_and_motion": "Ba 47%, O 25%, F 16%"}, {"frequency_cm-1": 129, "symmetry": "E″", "allowed_in": "Raman", "gruneisen_parameter": 3.5, "slope_cm-1_per_GPa": 6.1, "kinetic_energy_and_motion": "F 65%, O 33%"}, {"frequency_cm-1": 133, "symmetry": "A2′", "allowed_in": "neither Raman nor infrared", "gruneisen_parameter": 2.3, "slope_cm-1_per_GPa": 4.2, "kinetic_energy_and_motion": "Ba 98%"}, {"frequency_cm-1": 149, "symmetry": "A1″", "allowed_in": "neither Raman nor infrared", "gruneisen_parameter": 3.0, "slope_cm-1_per_GPa": 6.0, "kinetic_energy_and_motion": "O 35%, F 30%, Al 25%"}, {"frequency_cm-1": 155, "symmetry": "E″", "allowed_in": "Raman", "gruneisen_parameter": 3.2, "slope_cm-1_per_GPa": 6.7, "kinetic_energy_and_motion": "F 61%, O 39%"}, {"frequency_cm-1": 248, "symmetry": "E′", "allowed_in": "Raman and infrared", "gruneisen_parameter": 0.76, "slope_cm-1_per_GPa": 2.5, "kinetic_energy_and_motion": "F 66%, O 24%"}, {"frequency_cm-1": 272, "symmetry": "E′", "allowed_in": "Raman and infrared", "gruneisen_parameter": 0.92, "slope_cm-1_per_GPa": 3.4, "kinetic_energy_and_motion": "F 79%, O 16%"}, {"frequency_cm-1": 346, "symmetry": "E″", "allowed_in": "Raman", "gruneisen_parameter": 0.73, "slope_cm-1_per_GPa": 3.4, "kinetic_energy_and_motion": "O 69%, F 31%; turns BO₃ groups"}, {"frequency_cm-1": 362, "symmetry": "A1′", "allowed_in": "Raman", "gruneisen_parameter": 0.8, "slope_cm-1_per_GPa": 3.9, "kinetic_energy_and_motion": "F 60%, O 40%"}, {"frequency_cm-1": 363, "symmetry": "E″", "allowed_in": "Raman", "gruneisen_parameter": 0.83, "slope_cm-1_per_GPa": 4.0, "kinetic_energy_and_motion": "O 59%, F 41%; turns BO₃ groups"}, {"frequency_cm-1": 371, "symmetry": "A2′", "allowed_in": "neither Raman nor infrared", "gruneisen_parameter": 0.8, "slope_cm-1_per_GPa": 4.0, "kinetic_energy_and_motion": "O 57%, F 42%; turns BO₃ groups"}, {"frequency_cm-1": 375, "symmetry": "A2″", "allowed_in": "infrared", "gruneisen_parameter": 0.28, "slope_cm-1_per_GPa": 1.4, "kinetic_energy_and_motion": "O 34%, Al 27%, F 25%"}, {"frequency_cm-1": 386, "symmetry": "A1″", "allowed_in": "neither Raman nor infrared", "gruneisen_parameter": 0.27, "slope_cm-1_per_GPa": 1.4, "kinetic_energy_and_motion": "O 36%, F 34%, B 18%"}, {"frequency_cm-1": 471, "symmetry": "A1′", "allowed_in": "Raman", "gruneisen_parameter": 0.76, "slope_cm-1_per_GPa": 4.8, "kinetic_energy_and_motion": "O 61%, F 39%; turns BO₃ groups"}, {"frequency_cm-1": 485, "symmetry": "A2′", "allowed_in": "neither Raman nor infrared", "gruneisen_parameter": 0.78, "slope_cm-1_per_GPa": 5.1, "kinetic_energy_and_motion": "F 56%, O 43%"}, {"frequency_cm-1": 502, "symmetry": "A2″", "allowed_in": "infrared", "gruneisen_parameter": 0.73, "slope_cm-1_per_GPa": 4.9, "kinetic_energy_and_motion": "Al 56%, F 43%; stretches Al–F"}, {"frequency_cm-1": 515, "symmetry": "E′", "allowed_in": "Raman and infrared", "gruneisen_parameter": 0.26, "slope_cm-1_per_GPa": 1.8, "kinetic_energy_and_motion": "Al 55%, O 38%"}, {"frequency_cm-1": 517, "symmetry": "E′", "allowed_in": "Raman and infrared", "gruneisen_parameter": 0.27, "slope_cm-1_per_GPa": 1.9, "kinetic_energy_and_motion": "Al 55%, O 37%"}, {"frequency_cm-1": 547, "symmetry": "A1″", "allowed_in": "neither Raman nor infrared", "gruneisen_parameter": 0.35, "slope_cm-1_per_GPa": 2.5, "kinetic_energy_and_motion": "Al 55%, F 35%; stretches Al–F"}, {"frequency_cm-1": 703, "symmetry": "A2″", "allowed_in": "infrared", "gruneisen_parameter": -0.19, "slope_cm-1_per_GPa": -1.8, "kinetic_energy_and_motion": "B 76%, O 23%; bends BO₃ groups"}, {"frequency_cm-1": 745, "symmetry": "A1″", "allowed_in": "neither Raman nor infrared", "gruneisen_parameter": 0.06, "slope_cm-1_per_GPa": 0.6, "kinetic_energy_and_motion": "B 62%, O 28%; bends BO₃ groups"}, {"frequency_cm-1": 746, "symmetry": "E′", "allowed_in": "Raman and infrared", "gruneisen_parameter": 0.37, "slope_cm-1_per_GPa": 3.7, "kinetic_energy_and_motion": "O 72%, Al 20%; bends BO₃ groups"}, {"frequency_cm-1": 747, "symmetry": "E′", "allowed_in": "Raman and infrared", "gruneisen_parameter": 0.37, "slope_cm-1_per_GPa": 3.7, "kinetic_energy_and_motion": "O 72%, Al 20%; bends BO₃ groups"}, {"frequency_cm-1": 986, "symmetry": "A1′", "allowed_in": "Raman", "gruneisen_parameter": 0.15, "slope_cm-1_per_GPa": 2.0, "kinetic_energy_and_motion": "O 100%; stretches B–O symmetrically"}, {"frequency_cm-1": 987, "symmetry": "A2′", "allowed_in": "neither Raman nor infrared", "gruneisen_parameter": 0.15, "slope_cm-1_per_GPa": 2.0, "kinetic_energy_and_motion": "O 100%; stretches B–O symmetrically"}, {"frequency_cm-1": 1287, "symmetry": "E′", "allowed_in": "Raman and infrared", "gruneisen_parameter": 0.28, "slope_cm-1_per_GPa": 4.9, "kinetic_energy_and_motion": "B 73%, O 27%; stretches B–O antisymmetrically"}, {"frequency_cm-1": 1289, "symmetry": "E′", "allowed_in": "Raman and infrared", "gruneisen_parameter": 0.29, "slope_cm-1_per_GPa": 5.0, "kinetic_energy_and_motion": "B 73%, O 27%; stretches B–O antisymmetrically"}], "bulk_modulus_GPa": 75, "percent_change_of_axes_for_1_percent_of_volume": {"a": 0.2, "c": 0.59}}, "ground_state": {"method": "r²SCAN", "program": "dft", "energy_above_hull_meV_per_atom": 0, "magnetic_order": "none"}, "notes_on_the_results": {"notes": ["A separate calculation of its harmonic spectrum, by frozen waves, found no imaginary mode at its own wavevectors.", "The remaining notes are on the crystal's structure and ground state.", "The crystal's relaxation began in space group P-6 with 16 atoms in the primitive cell, and ended within 0.03 Å of the higher symmetry of space group P-62c."]}, "run_times": {"this_property": ["r²SCAN relaxation in a fixed cell, 5 runs (16 atoms, 256 k-points): from 4 s (1 step) to 19 s (5 steps) on 16 vCPUs (AMD EPYC), summing to 56 s.", "r²SCAN DFPT Γ-point phonons with their ground state, 3 runs (16 atoms, 75 k-points): 20 to 22 s each on 16 vCPUs (AMD EPYC), summing to 64 s.", "Together these used 32 vCPU-minutes."]}}